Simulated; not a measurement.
{"formula": "Na4ZnU3N8", "space_group": "R-3m", "property": "Bader charges", "method": {"name": "r²SCAN, with Bader's analysis of the density", "program": "our DFT code", "known_error": "In our tests on over 100 crystals, our DFT code's and VASP's mean charges of an element differed by 0.01 e in the median, and by about 0.3 e at most, in perchlorates, where our DFT code's match a calculation with all the electrons."}, "notes": ["A Bader charge is not an oxidation state: in a salt it's usually smaller, and in an alloy it also counts how the atoms share the space.", "Our own script averages the atoms' charges, and gives any maximum of the density on a bond between two like atoms of a non-metal or metalloid to those atoms.", "The values leave out spin–orbit coupling.", "The remaining notes are on the crystal's structure and ground state.", "One of its competing phases is an azide, and r²SCAN makes azides too stable beside N₂. So an azide can seem stable though the real one would release energy by giving off N₂.", "In our tests against measurement, r²SCAN bound U₂N₃ too strongly, by 0.12 to 0.15 eV per atom, though it had UN's formation energy right.", "The gap in r²SCAN is typically 20 to 30% too narrow, by our tests.", "With spin–orbit coupling a gap in r²SCAN is usually too narrow, so it needn't be nearer the real one than the gap without."], "structure": {"cell": {"a": 6.828, "c": 16.723}, "sites": [["Na", "3a", 0, 0, 0], ["Na", "9e", 0.5, 0, 0], ["Zn", "3b", 0, 0, 0.5], ["U", "9d", 0.5, 0, 0.5], ["N", "6c", 0, 0, 0.2298], ["N", "18h", 0.1537, 0.8463, 0.1043]], "relaxed_in": "r²SCAN", "starting_structure": "a calculated one from the Alexandria database"}, "values": {"mean_charges_e": {"Na": 0.85, "Zn": 1.14, "U": 2.48, "N": -1.5}, "mean_basin_volumes_Å3": {"Na": 8.8, "Zn": 12.0, "U": 15.5, "N": 16.4}}, "ground_state": {"method": "r²SCAN", "program": "our DFT code", "energy_above_hull_meV_per_atom": 30, "magnetic_order": "none"}, "run_times": {"this_property": ["Our DFT code, r²SCAN single point with Bader charges (16 atoms, 6×6×6 k-mesh): 79 s on 4 vCPUs (Intel Xeon)."]}}